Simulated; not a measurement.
{"step": "Ir(cyclo[C(CH2)CHCHCHCH])(chd)* → Ir(chd)* + cyclo[C(CH2)CHCHCHCH]*", "abbreviations": {"chd": "1,3-cyclohexadiene, C6H8"}, "face": "Ir(100)", "about": "Part of a network of reactions for the thermal atomic layer deposition of Ir on itself. The slab was cut from the crystal at rev-vdW-DF2's lattice (a = 3.859 Å), and is 7.7 Å thick, with its lowest 60% of atoms held. In rev-vdW-DF2 its surface energy is 22% above that of the lowest face that was tried, (111). In rev-vdW-DF2's tests of this slab with Cl, CO and an adatom, a finer k-mesh than the energies' moved an energy of adsorption by up to 0.009 eV (0.5%), a wider cell (where the site was the same) by 0.02 eV (0.9%), and more held layers by 0.06 eV (3.3%), where the percentages are of those energies' mean size. This face is as it was cut. A real clean Ir(100) takes on a denser, nearly hexagonal top layer, which many adsorbates undo, and which wasn't calculated.", "method": "Plane-wave PAW DFT in our DFT code. rev-vdW-DF2 made the structures and vibrations, from starts that learned potentials proposed, and r²SCAN+rVV10, optB88-vdW and RPBE are single points on those structures. optB88-vdW is close kin to rev-vdW-DF2, so their agreement shows little, and RPBE has no dispersion, so it binds large fragments too weakly. A star marks what is adsorbed. Each fragment is alone in its cell on a clean face, where a film that grows is crowded and rough. Energies are electronic, with no zero-point energy unless they say so. The slab is Ir125, with its lowest 75 atoms held, in a cell of 1.86 nm² by 27.5 Å, with a dipole correction. Its k-mesh is 2×2 shifted for structures and 3×3 shifted for energies, which are extrapolated from a Gaussian smearing of 0.2 eV. Each energy had a search for lower electronic states. rev-vdW-DF2's also tested for a magnet, and the other methods have spin only where it found one. Wavenumbers are with the slab held still, so by the reduced mass the stretch of a bond to one of its atoms is too low, by up to about half where that atom is much the lighter. Reactants and products are each at their lowest found, and apart, from runs that aren't among those timed here. Atoms count as bonded within 1.22 times the sum of their covalent radii plus 0.1 Å, and hollows of different stacking aren't told apart.", "search": "The learned potential PET-MAD began 32 scans, and refined the lowest, which it also tried at 24 other places. Another learned potential climbed from 32 copies of the lowest tops. A second search began from a low pose of Ir(cyclo[C(CH2)CHCHCHCH])(chd)* that DFT had relaxed. DFT tried 3 of the lowest paths, and a lower one may exist. Moves between sites and conformers are taken to be faster than the step. One calculator jumped between all these structures, which is the likely cause of any warning on its trajectory's energy.", "known_errors": ["Against 15 barriers of small molecules on Ru, Rh, Ir and NiAl, derived from measurements (three are those of functionals that match molecular beams, one of them RPBE), the mean absolute error was 0.41 eV (46% of the mean size) in rev-vdW-DF2, 0.50 (55%) in r²SCAN+rVV10, 0.35 (39%) in optB88-vdW and 0.16 (18%) in RPBE. On average rev-vdW-DF2 put the 7 from the gas 0.56 eV (77%) too low, the 5 splittings on the surface 0.29 eV (31%) too low and the 3 recombinations 0.28 eV (22%) too high. In rev-vdW-DF2, 29 differences between them of over 0.2 eV (0.87 on average) were 58% off, and 86% had the right sign. So rev-vdW-DF2 missed our pass mark (0.2 eV and 25%, with differences under 50% off and 85% right in sign). RPBE met it. Trends between faces are barely tested. No measured case had a halogen, a precursor or a large ligand, or was on Mo or a silicide.", "In all 26 whole reactions that were checked against tabulated enthalpies (of metal halides, carbonyls and RuO₄), all four methods put the way from the gaseous precursor to the film too far uphill, by a mean 1.6 to 1.9 eV a molecule (47% to 57% of the mean size). Their spread doesn't show this error, and how it's shared among the steps is unknown.", "A random 162 steps were searched again on PET-MAD alone, about three times as hard and from another seed. In rev-vdW-DF2 its top was over 0.1 eV lower (about 14% of a typical barrier) in 24, and that much higher in 11. Only 10 of the lower ones were converged saddles that lead to the products, and those were at most 0.5 eV lower.", "As a test of the program alone, VASP made r²SCAN+rVV10 single points on the same structures for 1099 steps of smaller fragments without spin. Its barriers differed from our DFT code's by a mean 0.004 eV (0.6% of their mean size), and by at most 0.03."], "outcome": "The top is a saddle that was converged on DFT's forces, with a negative curvature along its mode. DFT relaxations from its two sides gave the structures before and after it. Those could stop at 0.05 eV/Å, so either may be a shelf and no true minimum.", "top_above_the_reactants_eV": {"r²SCAN+rVV10": 1.19, "optB88-vdW": 1.22, "RPBE": 1.32}, "reaction_energy_eV": {"rev-vdW-DF2": -0.19, "r²SCAN+rVV10": -0.16, "optB88-vdW": -0.26, "RPBE": -0.8, "range": "0.64 eV, 182% of their mean size (0.10 eV without RPBE)", "signs": "agree"}, "rates": {"about": "By transition-state theory, at kT/h over the highest in free energy of the top and the two sides, with no tunnelling, diffusion or count of equivalent paths. Where two fragments meet, a constant is per site, and is to be multiplied by both coverages. The adsorbate's atoms vibrate harmonically on a rigid slab, with imaginary modes and those under 50 cm⁻¹ raised to that, which understates the entropy of what is loosely bound.", "°C": [200, 300, 400], "forward": {"rev-vdW-DF2_zero_point_change_to_the_top_eV": -0.01, "rev-vdW-DF2_prefactor_over_the_top_at_300_°C_per_s": "1.5e+12", "log10_rate_constant_per_s": {"rev-vdW-DF2": [-0.9, 1.4, 3.0], "r²SCAN+rVV10": [-0.5, 1.7, 3.3], "optB88-vdW": [-0.8, 1.5, 3.1], "RPBE": [-1.8, 0.6, 2.3], "range": [1.3, 1.1, 1.0], "range_without_RPBE": [0.4, 0.3, 0.3]}}, "backward": {"rev-vdW-DF2_zero_point_change_to_the_top_eV": -0.08, "rev-vdW-DF2_prefactor_over_the_top_at_300_°C_per_s": "9.7e+10", "log10_rate_constant_per_s": {"rev-vdW-DF2": [-3.2, -0.8, 1.0], "r²SCAN+rVV10": [-2.5, -0.2, 1.5], "optB88-vdW": [-3.9, -1.3, 0.5], "RPBE": [-10.7, -6.9, -4.3], "range": [8.2, 6.7, 5.8], "range_without_RPBE": [1.4, 1.1, 1.0]}}}, "in_rev-vdW-DF2": {"apart": {"Ir(cyclo[C(CH2)CHCHCHCH])(chd)*": "Ir to 4 Ir; C to 1 Ir (×7)", "Ir(chd)*": "Ir to 4 Ir", "cyclo[C(CH2)CHCHCHCH]*": "C to 1 Ir (×6)"}, "along_the_path": {"before": {"eV_against_the_top_on_the_structures_mesh": -0.81, "parting_Ir1–C2_Å": 2.12, "bonded": "Ir to 4 Ir; C to 1 Ir (×7)"}, "top": {"eV_against_the_top_on_the_structures_mesh": 0.0, "parting_Ir1–C2_Å": 2.81, "bonded": "Ir to 4 Ir; C to 1 Ir (×7)"}, "after": {"eV_against_the_top_on_the_structures_mesh": -0.87, "parting_Ir1–C2_Å": 3.44, "bonded": "Ir to 4 Ir; C to 1 Ir (×8)"}}, "at_the_top": {"bonds_to_the_slab_Å": {"Ir1–Ir(s)": [2.43, 2.61, 2.64, 2.76], "C2–Ir(s)": [2.18], "C6–Ir(s)": [2.16], "C8–Ir(s)": [2.17], "C10–Ir(s)": [2.31], "C12–Ir(s)": [2.12], "C14–Ir(s)": [2.21], "C26–Ir(s)": [2.15]}, "own_bonds_Å": {"C2–C5": 1.43, "C5–C6": 1.49, "C6–C8": 1.46, "C8–C10": 1.49, "C5–C12": 1.46, "C10–C12": 1.45, "Ir1–C16": 2.16, "C14–C16": 1.48, "Ir1–C18": 2.16, "C16–C18": 1.44, "C18–C20": 1.52, "C20–C23": 1.53, "C14–C26": 1.5, "C23–C26": 1.53}, "bader_charge_e": -0.23, "bader_charges_e": {"Ir1": 0.12, "C2": -0.11, "C5": -0.04, "C6": -0.11, "C8": -0.09, "C10": -0.1, "C12": -0.09, "C14": -0.08, "C16": -0.1, "C18": -0.1, "C20": 0.04, "C23": 0.05, "C26": -0.1}, "work_function_eV": {"clean": 5.81, "with_it": 4.56}, "d_band_centre_of_the_bonded_atoms_when_clean_eV": -2.03, "largest_move_of_a_slab_atom_Å": 0.24, "wavenumbers_cm-1": "62i 83 87 105 120 141 151 162 183 222 265 304 311 354 360 397 409 443 454 510 515 565 568 602 618 690 728 734 784 789 806 807 817 835 870 871 890 895 919 928 929 950 971 976 996 1020 1025 1052 1089 1111 1146 1170 1191 1203 1241 1260 1266 1275 1292 1312 1313 1330 1355 1368 1393 1411 1418 2676 2869 2869 2910 2926 2967 2971 2997 3013 3036 3052 3069 3077 3094", "structure_Å": "Ir1 0.00 0.00 1.78; C2 2.28 -1.55 2.32; H3 1.46 -1.28 3.01; H4 3.16 -0.93 2.49; C5 2.52 -2.96 2.16; C6 3.87 -3.56 2.08; H7 4.71 -3.05 2.58; C8 3.72 -5.01 2.08; H9 4.42 -5.68 2.58; C10 2.26 -5.29 2.08; H11 1.85 -6.24 2.46; C12 1.54 -4.04 2.22; H13 0.55 -3.94 2.66; C14 -1.98 -2.17 2.18; H15 -1.81 -3.25 2.28; C16 -1.10 -1.35 3.05; H17 -0.40 -1.90 3.69; C18 -1.45 0.00 3.38; H19 -0.97 0.44 4.26; C20 -2.88 0.47 3.13; H21 -3.17 1.20 3.90; H22 -2.97 1.03 2.16; C23 -3.85 -0.70 3.10; H24 -3.89 -1.15 4.11; H25 -4.87 -0.35 2.86; C26 -3.45 -1.83 2.15; H27 -4.05 -2.73 2.35; Ir(s) -1.19 -1.68 0.18; Ir(s) -1.14 1.25 0.03; Ir(s) 1.69 -1.52 0.22; Ir(s) 1.62 1.18 0.06; Ir(s) 4.37 -4.32 0.12; Ir(s) 1.53 -4.33 0.12; Ir(s) -3.85 -1.57 0.06"}}, "notes": ["Whatever has over nine atoms other than H is in a wider cell than the rest. Each energy is taken against its own cell's clean slab."], "doubts": ["Some of these results are doubtful; see the notes after them."], "notes_on_the_results": {"doubts": ["Ir(cyclo[C(CH2)CHCHCHCH])(chd)* has a ring that lies on the slab, and holds its Ir by only one carbon, so it's well on the way to splitting."]}, "run_times": ["a search for a fragment's poses with the learned potential PET-MAD (152 atoms): 2,167 s on 16 vCPUs (AMD EPYC).", "a search for a step's saddles with the learned potential PET-MAD, 2 runs (152 atoms): 2,333 to 4,539 s each on 16 vCPUs (AMD EPYC).", "rev-vdW-DF2 search for a saddle and its ends in our DFT code, with the learned potential PET-MAD choosing the steps, 3 runs (152 atoms): 3,005 to 8,900 s each on 16 vCPUs (AMD EPYC, Intel Xeon).", "rev-vdW-DF2 relaxation of a slab in our DFT code (125 atoms): 186 s on 16 vCPUs (Intel Xeon).", "a run of our DFT code that needed more memory, 2 runs (125 to 152 atoms): 365 to 846 s each on 16 vCPUs (Intel Xeon).", "rev-vdW-DF2 single point on a slab in our DFT code, with a search for lower electronic states, 2 runs (125 to 152 atoms): 414 to 1,316 s each on 32 vCPUs (AMD EPYC, Intel Xeon).", "r²SCAN+rVV10 single point on a slab in our DFT code, with a search for lower electronic states, 2 runs (125 to 152 atoms): 524 to 1,150 s each on 16 vCPUs (AMD EPYC, Intel Xeon).", "optB88-vdW single point on a slab in our DFT code, with a search for lower electronic states, 2 runs (125 to 152 atoms): 178 to 324 s each on 16 vCPUs (AMD EPYC).", "RPBE single point on a slab in our DFT code, with a search for lower electronic states, 2 runs (125 to 152 atoms): 165 to 317 s each on 16 vCPUs (AMD EPYC, Intel Xeon).", "rev-vdW-DF2 single point on a slab in our DFT code, with a search for lower electronic states (125 atoms): 92 s on 16 vCPUs (AMD EPYC).", "searches for saddles and their ends with a learned potential, and not DFT (152 atoms): 44 s on one shared H100.", "rev-vdW-DF2 relaxation of a held top in our DFT code, with the learned potential PET-MAD choosing the steps (152 atoms): 679 s on 16 vCPUs (AMD EPYC).", "rev-vdW-DF2 force constants of an adsorbate by finite differences in our DFT code, 5 runs (152 atoms): 1,199 to 5,871 s each on 16 vCPUs (AMD EPYC, Intel Xeon)."]}